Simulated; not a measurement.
{"formula": "Ba4La2RuSbO12", "space_group": "C2/m", "property": "vacancy", "of": {"defect": "La vacancy", "charge": 0}, "method": {"name": "r²SCAN supercell, relaxed in a fixed cell", "program": "dft", "known_error": "In 25 pure metals the vacancy's energy was 0.3 eV from the measured one on average and up to 1.1 eV off, and five vacancies other than O's in compounds with a gap were 0.2 to 1.1 eV too low; no alloy or metallic compound was checked, and of magnetic compounds only two oxides, whose O vacancies were 0.3 and 0.9 eV too high."}, "notes": ["It is in an antiferromagnetic supercell of 80 atoms that repeats every 10.6 Å.", "In the compound the chemical potential of La is at most its element's, and wherever it is lower, the vacancy costs less by as much.", "Only the neutral defect was calculated, though in a crystal with a gap a charged one may cost less.", "The values leave out spin–orbit coupling.", "The remaining notes are on the crystal's structure and ground state.", "The magnetic orders were compared without spin–orbit coupling, which is strong on Ru, and can change which is lowest.", "r²SCAN can choose the wrong magnetic order, or give one to a crystal that really has none."], "caution": "Some of these results are doubtful; see the notes after them.", "structure": {"cell": {"a": 10.494, "b": 6.062, "c": 10.58, "beta": 108.97}, "sites": [["Ba", "4i", 0.1222, 0, 0.371], ["Ba", "4i", 0.3707, 0, 0.1155], ["La", "4i", 0.2511, 0, 0.7482], ["Ru", "2a", 0, 0, 0], ["Sb", "2d", 0, 0.5, 0.5], ["O", "4i", 0.0932, 0, 0.8659], ["O", "4i", 0.4212, 0, 0.6479], ["O", "8j", 0.1245, 0.2279, 0.1009], ["O", "8j", 0.131, 0.2678, 0.5952]], "relaxed_in": "r²SCAN", "starting_structure": "a calculated one from the Materials Project"}, "values": {"formation_energy_with_its_atom_put_in_its_element_eV": 10.96, "the_same_with_no_atom_moved_eV": 13.33, "element_as": "double hcp La (space group P6_3/mmc)", "change_of_net_moment_muB": null}, "ground_state": {"method": "r²SCAN", "program": "dft", "energy_above_hull_meV_per_atom": 0, "magnetic_order": "antiferromagnetic"}, "notes_on_the_results": {"notes": ["Relaxing moves the nearest atoms: 6 O by between 0.01 Å inwards and 0.13 Å outwards. The distances that shorten by 0.4 Å or more, to under 3.6 Å, are 2 Ba–O from 3.37 to 2.89 Å and 1 Ba–O from 3.53 to 2.96 Å.", "It has a net moment of 0.24 μB. This cell's electrons don't divide between the spins in whole numbers, as a lone defect's would, so its moment is unsure. The crystal's gap in r²SCAN is 1.54 eV, and the vacancy leaves 4.0 empty states in it, about 1.0 eV above the valence band (from 0.8 to 1.2 eV in this cell), and 3.0 empty states about 0.1 eV above the valence band. Further empty levels lie down to about 0.3 eV under the conduction band.", "Many real oxides, nitrides and halides trap a hole on one or two anions beside a cation's vacancy, and a functional without exact exchange tends to spread it. So such a vacancy's empty levels may lie much deeper in the gap, and nothing here shows that it is a shallow acceptor.", "A learned potential (PET-OMat) gave DFT its first guess, and found no other low minimum by pushing the atoms around this vacancy. From the undistorted crystal, DFT reached the same energy. Eight further starting structures for DFT had a new bond between two of the vacancy's anions, or one anion moved into the empty site. Those gave no clearly lower form. Also relaxed: the same site from a starting structure with bonded anions, 0.62 eV higher (its largest move is O's 1.99 Å and its shortest new contact is O–O at 1.34 Å); the same site from a starting structure with bonded anions, 0.77 eV higher (its largest move is O's 1.91 Å and its shortest new contact is O–O at 1.32 Å); the same site from a starting structure with bonded anions, 0.95 eV higher (its largest move is O's 1.23 Å and its shortest new contact is O–O at 1.33 Å); the same site from a starting structure with bonded anions, 1.06 eV higher.", "The remaining notes are on the crystal's structure and ground state.", "The crystal's relaxation began in space group P-1 with 20 atoms in the primitive cell, and ended within 0.03 Å of the higher symmetry of space group C2/m.", "A non-collinear magnetic order, of which none was calculated, is likely to be lower.", "Without a U, the gap in r²SCAN of a compound with moments on an open d shell can be several times too narrow."]}, "run_times": {"this_property": ["The learned potential PET-OMat, relaxations of a supercell with a vacancy (79 atoms, 1 defect position): 2.1 min on 16 vCPUs (AMD EPYC).", "r²SCAN relaxation in a fixed cell, 11 runs (8 k-points, spin-polarised): from 1.8 min (80 atoms, 6 steps) to 12 min (79 atoms, 32 steps) on 16 vCPUs (AMD EPYC), summing to 68 min.", "r²SCAN single point, 10 runs (spin-polarised): from 16 s (40 atoms, 16 k-points) to 1.9 min (79 atoms, 18 k-points) on 16 vCPUs (AMD EPYC), summing to 11 min.", "Together these used 22 vCPU-hours.", "Its runs, timed or not, include those on the perfect crystal, but not any shared ones behind its element's energy."]}}